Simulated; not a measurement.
{"formula": "Y3MgN", "space_group": "Pm-3m", "property": "phonon-limited electrical resistivity", "method": {"name": "Harmonic phonons and their coupling to the electrons by linear response in r²SCAN, without spin–orbit coupling, and then the Boltzmann equation, whose result our own script scales to the converged plasma energy", "program": "dft", "known_error": "In our tests it gave 0.35 to 1.6 times the measured resistivities of 37 compounds, and typically 0.85 times."}, "notes": ["The mesh of phonons stands for a supercell 15 Å wide. The electrons' smearing of 0.4 eV, with which the phonons were calculated, can hide a weak charge-density wave. For the sums over the Fermi surface, the phonons and their coupling were interpolated onto a much denser mesh.", "The wire is a square one along an edge of the cubic cell, whose walls scatter every electron diffusely. Wires in other directions may differ: in our two tests on cubic metals, they gave up to 7% more in NiAl, and about twice as much in ReO₃.", "In our tests on 20 superconductors, λ in r²SCAN was typically 1.5 times the value inferred from experiment."], "caution": "Some of these results are doubtful; see the notes after them.", "structure": {"cell": {"a": 4.88}, "sites": [["Y", "3c", 0, 0.5, 0.5], ["Mg", "1a", 0, 0, 0], ["N", "1b", 0.5, 0.5, 0.5]], "relaxed_in": "r²SCAN", "starting_structure": "a calculated one, made by putting other elements into a structure from the Materials Project or the Crystallography Open Database and relaxing it with the learned potential PET-OMat"}, "values": {"resistivity_300K_microohm_cm": 140, "resistivity_rise_300K_percent_per_K": 0.35, "resistivity_77K_microohm_cm": 29, "resistivity_of_8nm_wire_along_best_of_three_axes_300K_microohm_cm": 200, "current_weighted_mean_free_path_300K_nm": 3.4, "drude_lifetime_300K_fs": 11, "electronic_thermal_conductivity_by_wiedemann_franz_300K_W_per_m_K": 5.1, "plasma_energy_eV": 1.7, "root_mean_square_fermi_speed_1e6_m_per_s": 0.21, "states_of_both_spins_at_fermi_level_per_eV_per_atom": 0.59, "electron_phonon_coupling_lambda": 0.32, "transport_electron_phonon_coupling": 0.4, "phonon_energy_below_which_half_of_the_transport_coupling_lies_meV": 8.1, "phonon_energy_below_which_half_of_the_resistivity_at_77K_lies_meV": 6.6}, "ground_state": {"method": "r²SCAN", "program": "dft", "energy_above_hull_meV_per_atom": 2, "magnetic_order": "none"}, "notes_on_the_results": {"notes": ["The density of states is averaged over much less than 0.1 eV, and a mean over that range differs from it.", "In μΩ cm, the resistivity is 1207 times the transport coupling, λ_tr, over the square of the plasma energy in eV, times 0.97 for how fully 300 K excites the phonons, and times 0.93 for the rest: the current favours the states that scatter least, and the bands change within kT of the Fermi level. The rise with temperature and the value at 77 K are by Ziman's formula, which at 77 K lay 10 to 80% above the full Boltzmann equation in our tests.", "The mean free path isn't scaled to the converged plasma energy, and its convergence with the mesh for the Fermi surface wasn't checked. With an eighth of the points on the mesh for the Fermi surface, the resistivity comes out 4% lower, and the wire's differs by 3%. The density of states on the mesh for the Fermi surface is 4% below the converged one, so λ is probably about as much too low. The figure that is given for the states at the Fermi level is the converged one, and not the mesh's. The phonons' own mesh wasn't refined. The phonons were calculated directly at none of the wavevectors that would double the primitive cell, so an instability there could be missed."]}, "run_times": {"this_property": ["r²SCAN single point, 2 runs (5 atoms): 3 s (686 k-points) and 4 s (5×5×5 k-mesh) on 4 vCPUs (Intel Xeon 6975P-C).", "r²SCAN relaxation (5 atoms, 500 k-points, 2 steps): 5 s on 4 vCPUs (Intel Xeon 6975P-C).", "r²SCAN DFPT electron–phonon coupling with its ground state, Boltzmann resistivity and Eliashberg equations (5 atoms, 6×6×6 k-mesh, 3×3×3 q-mesh, 18×18×18 fine k- and q-mesh): 4.1 min on 16 vCPUs (AMD EPYC).", "Together these used 66 vCPU-minutes."]}}